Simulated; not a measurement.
{"formula": "AgGaTe2", "space_group": "I-42d", "property": "the optical frequencies, with the atoms that move in each", "method": {"name": "lattice dynamics at Γ, starting from the crystal as relaxed in AM05", "program": "VASP 6.6.1", "run_in": "AM05", "as_run": ["VASP calculated the vibrations at Γ from displacements in AM05, for the relaxed crystal."], "in_general": "The harmonic frequencies at the zone centre of the primitive cell are calculated in the ground state's own method and magnetic order, for a metal or an insulator. They leave out the longitudinal shift, anharmonicity and the rest of the zone, so they can't show that a crystal is stable. Against 15 or more crystals' measurements, r²SCAN's and HSE06's highest frequency was typically 2 or 3% off, more if soft. Our DFT code gives the force constants, or VASP the forces on displaced atoms, from which our own scripts take them. The scripts impose the crystal's symmetry and the acoustic sum rule, and find the modes."}, "notes": ["VASP calculated the vibrations at Γ from displacements in AM05, for the relaxed crystal."], "values": {"lowest_optical_vibration_at_Γ_in_cm⁻¹": 34, "highest_vibration_at_Γ_without_the_longitudinal_shift_in_cm⁻¹": 198}, "structure": {"cell": {"a": 6.296, "c": 12.167}, "sites": [["Ag", "4a", 0, 0, 0], ["Ga", "4b", 0, 0, 0.5], ["Te", "8d", 0.264, 0.25, 0.125]], "relaxed_in": "AM05", "starting_structure": "a measured one from the Crystallography Open Database"}, "notes_on_the_results": {"notes": ["Optical vibrations at Γ in cm⁻¹, each with the element that has the largest share of its kinetic energy: 34 (×2, 53% Ag), 54 (39% Ag), 59 (60% Ag), 65 (×2, 51% Te), 115 (×2, 64% Ag), 124 (100% Te), 126 (100% Te), 128 (46% Te), 135 (100% Te), 136 (61% Te), 138 (×2, 58% Te), 189 (×2, 60% Ga), 191 (57% Ga), 197 (76% Ga), 198 (×2, 75% Ga). In a polar crystal these are the transverse frequencies.", "Each element's frequency in cm⁻¹, if one of its atoms moved in every primitive cell, all in step, with the other atoms held, as a root mean square over sites and directions: Ag 93, Ga 165 and Te 122. The root mean square of all the frequencies at Γ, with the three acoustic ones as zero, is 128 cm⁻¹."]}, "run_times": {"this_calculation": ["VASP, AM05 forces in one displaced cell for Γ phonons, 14 runs (8 atoms): from 1.9 min (147 k-points) to 44 min (800 k-points) on 16 vCPUs, summing to 3.0 h."]}}